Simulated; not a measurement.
{"formula": "Co5B2P", "space_group": "I4/mcm", "property": "relaxed structure and formation energy", "method": {"name": "r²SCAN", "program": "dft", "known_error": "On magnetic metals in our tests, it missed measured formation enthalpies by 0.08 eV per atom and volumes by 2% on average. Its competing phases and elements may have used one too. Put on one zero, their energies agreed within 0.13 meV per atom in nine of ten, but about one magnetic run in fifty ended in another state."}, "notes": ["A learned potential took the relaxation's first steps, and DFT finished it. No distortion of lower symmetry was looked for, except any that an order of spins or orbitals brings, so the crystal may be unstable against one.", "The hull is built from a list of measured and predicted phases of these elements, in the same method. Most of those were relaxed by a learned potential and then loosely by DFT, which in a few left the potential's cell as it was.", "In our tests the cohesive energies of 22 transition metals missed by 0.4 eV per atom on average, and a compound carries its elements' errors in proportion.", "The states at the Fermi level are averaged over about 0.1 eV.", "A label such as Co1 counts that element's sites, in the structure's order.", "Our list of phases has no other structure of this formula, so none was compared.", "r²SCAN puts the magnetic metals Cr, Fe and Co too low in energy beside many of their compounds, so one that has been made can seem unstable, most of all where that element is among its competing phases. In our tests, the formation energies of CoSb, Co₂P, Zr₂Co, HfCo₂, FeGe, FeSi and Cr₃Si lay about 0.1 to 0.2 eV per atom above measured ones, but those of Pt's alloys with Cr or Fe (CrPt₃, FePt, FePt₃ and Fe₃Pt) lay about as far below.", "r²SCAN can give a metal moments that are too large, or that the real one lacks, and can choose the wrong order."], "values": {"formation_energy_eV_per_atom": -0.252, "energy_above_hull_meV_per_atom": 62, "cohesive_energy_eV_per_atom": 5.18, "band_gap_eV": 0.0, "states_at_fermi_level_per_eV_per_atom": 0.47, "unenhanced_sommerfeld_coefficient_mJ_per_K2_per_mol_of_atoms": 1.1, "density_g_per_cm3": 7.89, "volume_Å3_per_atom": 9.13, "magnetic_order": "ferromagnetic", "kind_of_order_is_decided_in_this_method": true, "net_moment_μB_per_formula_unit": 5.77, "dimensions_of_bonding": 3, "is_polar": false, "nearest_neighbours_Å": {"B–B": 1.88, "Co–B": 2.1, "Co–P": 2.31}, "neighbours": {"Co1": "4 B at 2.16 Å, 8 Co at 2.46 Å and 2 P at 2.47 Å [CoB₄P₂ octahedron]", "Co2": "3 B (2 at 2.10 and 1 at 2.14 Å), 2 P at 2.31 Å and 11 Co at 2.46 to 2.87 Å", "B": "1 B at 1.88 Å and 8 Co (4 at 2.10, 2 at 2.14 and 2 at 2.16 Å)", "P": "10 Co (8 at 2.31 and 2 at 2.47 Å)"}, "lowest_mixture_of_other_formulas": [{"formula": "CoB", "space_group": "Pnma", "share_of_atoms": 0.5, "formation_energy_eV_per_atom": -0.287, "structure_is_from": "the Materials Project"}, {"formula": "Co2P", "space_group": "Fm-3m", "share_of_atoms": 0.375, "formation_energy_eV_per_atom": -0.455, "structure_is_by_analogy": true}, {"formula": "Co", "share_of_atoms": 0.125}], "energy_above_that_mixture_meV_per_atom": 62}, "structure": {"cell": {"a": 5.439, "c": 9.88}, "sites": [["Co", "4c", 0, 0, 0], ["Co", "16l", 0.1649, 0.6649, 0.1396], ["B", "8h", 0.3776, 0.8776, 0], ["P", "4a", 0, 0, 0.25]], "relaxed_in": "r²SCAN", "before_relaxation": {"source": "a calculated one from the Materials Project", "space_group": "I4/mcm", "cell": {"a": 5.367, "c": 10.256}, "sites": [["Co", "4c", 0, 0, 0], ["Co", "16l", 0.1703, 0.6703, 0.1398], ["B", "8h", 0.378, 0.878, 0], ["P", "4a", 0, 0, 0.25]]}}, "notes_on_the_results": {"notes": ["The formation energy is relative to ferromagnetic fcc Co (lower in r²SCAN than its usual form), α-rhombohedral B and black P (measured enthalpies usually start from red P or else from white P, which lies higher).", "The Co₂P in the mixture lies 50 meV per atom below a measured form, which is in space group Pnma (COD 9009202).", "The relaxed crystal is itself among the listed phases, one from the Materials Project, and the Materials Project or the COD lists a sample in its space group."]}, "run_times": {"relaxation_and_ground_state": ["r²SCAN single point, 3 runs (16 atoms): from 8 s (288 k-points, light settings) to 16 s (288 k-points, spin-polarised, light settings) on 4 vCPUs (AMD EPYC), summing to 37 s.", "r²SCAN single point, 11 runs (spin-polarised): from 10 s (16 atoms, 288 k-points, light settings) to 29 s (32 atoms, 144 k-points, light settings) on 16 vCPUs (AMD EPYC), summing to 3.1 min.", "r²SCAN relaxation, 6 runs (spin-polarised): from 16 s (16 atoms, 245 k-points, 9 steps) to 57 s (32 atoms, 128 k-points, 7 steps) on 16 vCPUs (AMD EPYC), summing to 3.7 min.", "r²SCAN single point (16 atoms, 288 k-points, spin-polarised, light settings): 59 s on 4 vCPUs (AMD EPYC).", "r²SCAN single point, 3 runs (spin-polarised, light settings): from 38 s (32 atoms, 144 k-points) to 3.4 min (16 atoms, 288 k-points) on 16 vCPUs (AMD EPYC), summing to 5.1 min.", "r²SCAN single point with band energies (16 atoms, 600 k-points, bands at 153 k-points, spin-polarised): 21 s on 16 vCPUs (AMD EPYC).", "Together these used 3.4 vCPU-hours."]}}